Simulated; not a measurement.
{"formula": "TeO2", "space_group": "Ima2", "property": "infrared spectrum", "method": {"name": "r²SCAN, from the harmonic vibrations at Γ and the Born charges", "program": "dft", "known_error": "In our tests of r²SCAN on 200 measured infrared and Raman lines of 41 crystals, half of the frequencies were within 1.6% and nine in ten within 7%, soft ones worst, but no intensity was compared with a measurement."}, "notes": ["By symmetry, the optical modes are 7A2, seen in Raman spectra alone; and 10A1 + 6B1 + 10B2, seen in both Raman and infrared spectra.", "Only a few kinds of bond are examined in naming a mode's motion, so it may also stretch others.", "The lines are at their harmonic, transverse frequencies. Stability away from Γ wasn't calculated. Intensities are areas, averaged over directions and for a mole of the formula as it's written. A relative one has the largest as 100, and is null where symmetry forbids the line. Brackets give the direction of the field that is absorbed. Only the main shares of the kinetic energy are given.", "The values leave out spin–orbit coupling.", "The remaining notes are on the crystal's structure and ground state.", "The gap in r²SCAN is typically 20 to 30% too narrow, by our tests.", "With spin–orbit coupling a gap in r²SCAN is usually too narrow, so it needn't be nearer the real one than the gap without."], "values": {"infrared_active_lines": 26, "strongest_line_cm-1": 571, "its_intensity_km_per_mol": 846, "total_intensity_km_per_mol": 3501, "highest_polar_longitudinal_frequency_cm-1": 816, "lines": [{"frequency_cm-1": 35, "symmetry": "B1 (∥ a)", "relative_intensity": 0, "raman_active": true, "kinetic_energy": "O 74%, Te 26%"}, {"frequency_cm-1": 48, "symmetry": "A2", "relative_intensity": null, "raman_active": true, "kinetic_energy": "Te 84%, O 16%"}, {"frequency_cm-1": 74, "symmetry": "A2", "relative_intensity": null, "raman_active": true, "kinetic_energy": "O 76%, Te 24%"}, {"frequency_cm-1": 92, "symmetry": "B2 (∥ b)", "relative_intensity": 0, "raman_active": true, "kinetic_energy": "Te 80%, O 20%"}, {"frequency_cm-1": 101, "symmetry": "A1 (∥ c)", "relative_intensity": 0, "raman_active": true, "kinetic_energy": "Te 63%, O 37%"}, {"frequency_cm-1": 123, "symmetry": "A1 (∥ c)", "relative_intensity": 0, "raman_active": true, "kinetic_energy": "Te 73%, O 27%"}, {"frequency_cm-1": 135, "symmetry": "B2 (∥ b)", "relative_intensity": 10, "raman_active": true, "kinetic_energy": "Te 75%, O 25%"}, {"frequency_cm-1": 146, "symmetry": "A2", "relative_intensity": null, "raman_active": true, "kinetic_energy": "O 94%"}, {"frequency_cm-1": 154, "symmetry": "B2 (∥ b)", "relative_intensity": 0, "raman_active": true, "kinetic_energy": "Te 61%, O 39%"}, {"frequency_cm-1": 157, "symmetry": "B1 (∥ a)", "relative_intensity": 5, "raman_active": true, "kinetic_energy": "O 71%, Te 29%"}, {"frequency_cm-1": 163, "symmetry": "A1 (∥ c)", "relative_intensity": 0, "raman_active": true, "kinetic_energy": "Te 83%, O 17%"}, {"frequency_cm-1": 174, "symmetry": "A2", "relative_intensity": null, "raman_active": true, "kinetic_energy": "Te 57%, O 43%", "motion": "stretches Te–O"}, {"frequency_cm-1": 220, "symmetry": "B1 (∥ a)", "relative_intensity": 77, "raman_active": true, "kinetic_energy": "O 64%, Te 36%", "motion": "stretches Te–O"}, {"frequency_cm-1": 228, "symmetry": "B1 (∥ a)", "relative_intensity": 19, "raman_active": true, "kinetic_energy": "O 89%"}, {"frequency_cm-1": 231, "symmetry": "B2 (∥ b)", "relative_intensity": 0, "raman_active": true, "kinetic_energy": "Te 52%, O 48%"}, {"frequency_cm-1": 240, "symmetry": "A1 (∥ c)", "relative_intensity": 7, "raman_active": true, "kinetic_energy": "O 55%, Te 45%"}, {"frequency_cm-1": 302, "symmetry": "B2 (∥ b)", "relative_intensity": 21, "raman_active": true, "kinetic_energy": "O 88%"}, {"frequency_cm-1": 306, "symmetry": "A2", "relative_intensity": null, "raman_active": true, "kinetic_energy": "O 89%"}, {"frequency_cm-1": 307, "symmetry": "A2", "relative_intensity": null, "raman_active": true, "kinetic_energy": "O 96%"}, {"frequency_cm-1": 315, "symmetry": "A1 (∥ c)", "relative_intensity": 2, "raman_active": true, "kinetic_energy": "O 95%"}, {"frequency_cm-1": 328, "symmetry": "B1 (∥ a)", "relative_intensity": 2, "raman_active": true, "kinetic_energy": "O 98%"}, {"frequency_cm-1": 396, "symmetry": "A1 (∥ c)", "relative_intensity": 8, "raman_active": true, "kinetic_energy": "O 89%"}, {"frequency_cm-1": 398, "symmetry": "B2 (∥ b)", "relative_intensity": 8, "raman_active": true, "kinetic_energy": "O 88%"}, {"frequency_cm-1": 423, "symmetry": "A1 (∥ c)", "relative_intensity": 10, "raman_active": true, "kinetic_energy": "O 81%, Te 19%"}, {"frequency_cm-1": 442, "symmetry": "B2 (∥ b)", "relative_intensity": 56, "raman_active": true, "kinetic_energy": "O 90%", "motion": "stretches Te–O"}, {"frequency_cm-1": 566, "symmetry": "A2", "relative_intensity": null, "raman_active": true, "kinetic_energy": "O 86%", "motion": "stretches Te–O"}, {"frequency_cm-1": 571, "symmetry": "B1 (∥ a)", "relative_intensity": 100, "raman_active": true, "kinetic_energy": "O 84%, Te 16%", "motion": "stretches Te–O"}, {"frequency_cm-1": 625, "symmetry": "A1 (∥ c)", "relative_intensity": 27, "raman_active": true, "kinetic_energy": "O 97%", "motion": "stretches Te–O"}, {"frequency_cm-1": 662, "symmetry": "B2 (∥ b)", "relative_intensity": 44, "raman_active": true, "kinetic_energy": "O 94%", "motion": "stretches Te–O"}, {"frequency_cm-1": 683, "symmetry": "A1 (∥ c)", "relative_intensity": 2, "raman_active": true, "kinetic_energy": "O 89%", "motion": "stretches Te–O"}, {"frequency_cm-1": 767, "symmetry": "B2 (∥ b)", "relative_intensity": 6, "raman_active": true, "kinetic_energy": "O 95%", "motion": "stretches Te–O"}, {"frequency_cm-1": 787, "symmetry": "A1 (∥ c)", "relative_intensity": 6, "raman_active": true, "kinetic_energy": "O 95%", "motion": "stretches Te–O"}, {"frequency_cm-1": 796, "symmetry": "B2 (∥ b)", "relative_intensity": 3, "raman_active": true, "kinetic_energy": "O 93%", "motion": "stretches Te–O"}]}, "structure": {"cell": {"a": 6.885, "b": 13.096, "c": 4.502}, "sites": [["Te", "4b", 0.25, 0.127, 0], ["Te", "4b", 0.25, 0.6437, 0.2071], ["O", "4b", 0.25, 0.5146, 0.517], ["O", "4b", 0.25, 0.7048, 0.5908], ["O", "8c", 0.0556, 0.148, 0.7104]], "relaxed_in": "r²SCAN", "starting_structure": "a calculated one from the Alexandria database"}, "ground_state": {"method": "r²SCAN", "program": "dft", "energy_above_hull_meV_per_atom": 35, "magnetic_order": "none"}, "notes_on_the_results": {"notes": ["The Born charges, as means over directions and each element's atoms, are 4.54 for Te and −2.27 for O. A line's dipole needn't follow from the mean Born charges, since their principal values run from 2.23 to 7.22 for Te and from −4.81 to −0.83 for O.", "The remaining notes are on the crystal's structure and ground state.", "The crystal lies 35 meV per atom above another structure of this formula, a measured one (COD 1520934) in space group P2_12_12_1.", "Another structure of this formula, a measured one (COD 1530871) in space group P4_32_12, lies 34 meV per atom below the crystal."]}, "run_times": {"this_property": ["r²SCAN DFPT Γ-point phonons, permittivity and Born charges with their ground state (12 atoms, 48 k-points, 324-point k-mesh for the density and further k-points of its own for the field's response): 49 s on 16 vCPUs (AMD EPYC)."]}}